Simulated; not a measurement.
{"formula": "Na2CuCrF7", "space_group": "Pnma", "property": "refractive index and optical absorption", "method": {"name": "r²SCAN+U by independent particles, moved to HSE06's gap, without excitons, local fields, phonons or spin–orbit coupling", "program": "dft", "known_error": "We have no test on magnets, and in our tests on 54 other crystals with direct gaps over 1.2 eV, it missed the refractive index measured below the gap by 3% on average."}, "notes": ["The onsets share the error of HSE06's gap. In our tests on 44 magnetic insulators of 3d metals, HSE06 missed the measured gap, mostly an edge of absorption, by 0.7 eV on average, and was usually too wide.", "The remaining notes are on the crystal's structure and ground state.", "r²SCAN+U can choose the wrong magnetic order, or give one to a crystal that really has none."], "caution": "Some of these results are doubtful; see the notes after them.", "values": {"refractive_index_at_long_wavelengths": 1.45, "electronic_permittivity": 2.11, "refractive_index_at_589_nm": 1.46, "refractive_index_at_589_nm_by_polarisation": {"along a": 1.46, "along b": 1.49, "along c": 1.44}, "birefringence_at_long_wavelengths": 0.047, "birefringence_at_589_nm": 0.053, "abbe_number": 58, "onset_of_direct_absorption_at_1_per_μm_eV": 4.33, "onset_above_band_gap_eV": 0.0, "onset_of_direct_absorption_at_10_per_μm_eV": 5.44, "direct_absorption_at_589_nm_per_μm": 0, "efficiency_of_an_ideal_solar_cell_0.5_μm_thick_by_direct_absorption_percent": 0.0}, "structure": {"cell": {"a": 10.31, "b": 7.033, "c": 7.535}, "sites": [["Na", "4a", 0, 0, 0], ["Na", "4c", 0.2509, 0.25, 0.2814], ["Cu", "4b", 0, 0, 0.5], ["Cr", "4c", 0.2391, 0.25, 0.7874], ["F", "4c", 0.0035, 0.25, 0.4058], ["F", "4c", 0.1552, 0.25, 0.0167], ["F", "4c", 0.3278, 0.25, 0.5608], ["F", "8d", 0.1223, 0.0494, 0.7333], ["F", "8d", 0.1469, 0.5453, 0.3506]], "relaxed_in": "r²SCAN+U (U = 1 eV on Cr)", "starting_structure": "a calculated one from the Materials Project"}, "ground_state": {"method": "r²SCAN+U", "program": "dft", "energy_above_hull_meV_per_atom": 8, "magnetic_order": "antiferromagnetic"}, "notes_on_the_results": {"notes": ["Every transition is moved up by 3.16 eV, which makes the least direct gap 4.33 eV, as in HSE06. That is also its band gap.", "The transition across r²SCAN+U's least direct gap is forbidden or nearly so: its Kane energy 2|p|²/m is under 0.01 eV. No transition at that point up to 3.0 eV higher has a mean Kane energy of 1 eV.", "Some polarisation reaches 1 per μm at 4.33 eV, but from 4.46 to 4.62 eV none does, and only at 5.13 eV do they all. By axis, it is first reached at 4.35 eV along a, 4.33 eV along b and 5.09 eV along c. In between, the strongest absorption falls back to 0.00 per μm, at 4.54 eV.", "Up to 11 eV, the mean ε₂, smoothed by 0.1 eV, has peaks of 0.41 at 5.8 eV, 0.49 at 6.7 eV, 0.65 at 8.2 eV and 0.55 at 9.0 eV.", "The shift exceeds the gap that it corrects, so the strength of the absorption near the edge is uncertain. Where that absorption is strong, the index is uncertain too, even at long wavelengths. In a magnet one shift for all transitions is crude, and those within an ion's own shell, which colour many such crystals, are missing. Its magnetic order, with its orbitals, has less symmetry than the given structure, and so adds to any difference between polarisations. Domains, or warmth, would average that part out.", "The order of its spins splits polarisations that the given structure makes alike, so the spread of the onsets is unsure, and the birefringence may owe something to that order.", "A weaker band lies below the main absorption, and the onset at 1 per μm may be either's.", "The remaining notes are on the crystal's structure and ground state.", "In its magnetic order, a distortion shifts atoms by up to 0.02 Å, which is averaged out in the structure that is given.", "The crystal has moments on Cu, which has no U, and in our tests on such compounds the gap in r²SCAN+U was typically a third of HSE06's."]}, "run_times": {"this_property": ["HSE06 single point with band energies (88 atoms, 4 k-points, bands at 2 k-points, spin-polarised): 1.8 min on 32 vCPUs (AMD EPYC).", "r²SCAN+U single point with independent-particle optics (88 atoms, 36 k-points, 18-point k-mesh for the optics, 682 bands, k·p interpolation between the k-points, spin-polarised): 9.1 min on 16 vCPUs (AMD EPYC).", "r²SCAN+U single point with independent-particle optics (88 atoms, 36 k-points, 1 k-point for the optics, 149 empty bands, spin-polarised): 9.2 min on 16 vCPUs (AMD EPYC).", "Together these used 5.8 vCPU-hours."]}}